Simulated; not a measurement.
{"formula": "La6Sn2AsTe3", "space_group": "C2/m", "property": "orbital make-up of the electronic states", "method": {"name": "r²SCAN+rVV10, with Löwdin's projections of the states", "program": "our DFT code", "known_error": "In our tests on 61 crystals, our DFT code and VASP agreed within 0.05 eV on a centre and 1 point on a share nine times in ten, but another choice of orbitals often changes a share by 10 to 60% of itself, and typically moves a centre by 0.1 eV, or by 0.3 for an early metal's d and 0.7 for a metal's p."}, "notes": ["Our DFT code projects the states on free atoms' orbitals, made orthogonal by Löwdin's method, and our own script averages over energy, so counts and shares are approximate.", "A shell's centre is the mean energy of the middle 80% of its filled states, over all its element's atoms, and its marks are the means around their 10% and 90% points. Its count includes its share of the bonds, so a formally empty shell has one too.", "Energies are from the Fermi level, and states are counted down to −12 eV, or −17 for La 5d, Sn 5s, Sn 5p, As 4s, As 4p, Te 5s and Te 5p. A shell may have gaps between its marks, so its centre is a mean and needn't be a level. Weight in a distant band can pull a mark far out, and the centre too.", "Densities of states are of both spins, and are converged to about 5%, except beside narrow peaks and in dips. Those at the Fermi level are averaged over about 0.1 eV, so beside a steep edge they take in its tail.", "The rest of the states lies in shells that aren't named, such as most elements' outer s, or in no orbital, as between the atoms. Most metals' empty p shells aren't projected on, so their neighbours' counts and shares take in part of that weight.", "The d shell of La is wide enough to take in part of the neighbours' states, so its weight in the filled states and at the Fermi level can be too high.", "The f shell of La is empty in the free atom, so its count is mixed in from other states, and its weight in the filled states and at the Fermi level depends much on the projection.", "These states are calculated without spin–orbit coupling, which would split Sn 5p and Te 5p."], "values": {"filled_shells": {"La 5d": {"electrons_per_atom": 2.0, "centre_eV": null, "lower_mark_eV": null, "upper_mark_eV": -0.7}, "La 4f": {"electrons_per_atom": 0.1, "centre_eV": -1.82, "lower_mark_eV": -4.6, "upper_mark_eV": -0.5}, "Sn 5s": {"electrons_per_atom": 1.3, "centre_eV": -6.72, "lower_mark_eV": -7.0, "upper_mark_eV": -5.9}, "Sn 5p": {"electrons_per_atom": 3.0, "centre_eV": -1.19, "lower_mark_eV": -2.1, "upper_mark_eV": -0.7}, "As 4s": {"electrons_per_atom": 1.5, "centre_eV": -10.44, "lower_mark_eV": -10.5, "upper_mark_eV": -10.4}, "As 4p": {"electrons_per_atom": 3.8, "centre_eV": -2.43, "lower_mark_eV": -3.2, "upper_mark_eV": -2.1}, "Te 5s": {"electrons_per_atom": 1.6, "centre_eV": -11.79, "lower_mark_eV": -11.9, "upper_mark_eV": -11.7}, "Te 5p": {"electrons_per_atom": 4.5, "centre_eV": -3.53, "lower_mark_eV": -4.2, "upper_mark_eV": -2.6}}, "states_at_the_fermi_level_per_eV_per_atom": 0.24, "mean_states_per_eV_per_atom_in_ranges_from_the_fermi_level": {"−1.5 to 0 eV": 0.62, "−0.3 to 0 eV": 0.21, "0 to 0.3 eV": 0.36, "0 to 1.5 eV": 0.8}, "shares_at_the_fermi_level_percent": {"La 5d": 70, "La 4f": 10, "Sn 5p": 9, "Te 5p": 5, "As 4p": 1, "the rest": 4}, "states_at_the_fermi_level_per_eV_per_atom_of_its_element": {"La 5d": 0.34, "La 4f": 0.048, "Sn 5s": 0.001, "Sn 5p": 0.14, "As 4s": 0.001, "As 4p": 0.038, "Te 5s": 0.001, "Te 5p": 0.047}}, "structure": {"cell": {"a": 19.964, "b": 4.561, "c": 9.178, "beta": 103.6}, "sites": [["La", "4i", 0.16, 0, 0.0864], ["La", "4i", 0.1687, 0, 0.5771], ["La", "4i", 0.4978, 0, 0.7668], ["Sn", "4i", 0.3347, 0, 0.6693], ["As", "2a", 0, 0, 0], ["Te", "2c", 0, 0, 0.5], ["Te", "4i", 0.3327, 0, 0.1659]], "relaxed_in": "r²SCAN+rVV10", "starting_structure": "a calculated one from the Alexandria database"}, "ground_state": {"method": "r²SCAN+rVV10", "program": "our DFT code", "energy_above_hull_meV_per_atom": 13, "magnetic_order": "none"}, "notes_on_the_results": {"notes": ["Part of La 5d lies far down, among the s bands, which pull its lower mark down to −7.2 eV, and can pull its centre too, which comes out at −2.45 eV, so neither is given as a value.", "Within 1.5 eV of the Fermi level the density of states, per eV and atom and averaged over about 0.1 eV, is highest (2.43) at the upper end of that range. Within 1.5 eV of the Fermi level it is lowest (0.12) at −0.40 eV."]}, "run_times": {"this_property": ["Our DFT code, r²SCAN+rVV10 single point with density of states (12 atoms, 256 k-points, 1,800-point k-mesh for the density of states): 2.3 min on 16 vCPUs (AMD EPYC)."]}}